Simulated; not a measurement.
{"material": "Al₀.₂₅Ga₀.₇₅N/In₀.₀₆₂₅Ga₀.₉₃₇₅N on ZnO(10−10)", "family": "junctions of wurtzite nitrides and oxides", "design": {"substrate": "ZnO", "face": "10-10", "first": "Al0.25Ga0.75N", "second": "In0.0625Ga0.9375N"}, "junction": "Al₀.₂₅Ga₀.₇₅N/In₀.₀₆₂₅Ga₀.₉₃₇₅N on ZnO(10−10)", "substrate": "ZnO", "face": "10-10", "method": "VASP. Each layer is strained to the substrate's lattice and relaxed in r²SCAN+rVV10. Its band edges are HSE06's, plus the shift that spin–orbit coupling gives the valence edge in r²SCAN. A superlattice of the two, relaxed in r²SCAN, lines them up. An alloy's conduction edge is the centre of its lowest unfolded valley.", "check_against_measurements": {"summary": "Against ten measured wurtzite junctions, all with GaN or ZnO as one side, changes in the barrier for holes were worse than predicting none. That comes from ScAlN on GaN, which missed a second-hand value (Jin et al., 2020, as quoted by Lonergan et al., 2026) by 0.79 eV. Our DFT code gives the same barrier within 0.01, and the cause is unchecked. Scandium was left out of these rules after that was seen. The other nine missed by 0.07 on average, where their measured barriers average only 0.11 and none is over 0.25, so they miss the bar too. Of four barriers for electrons, two came out at about half the measured value, and one at over twice it. Larger barriers are unchecked, and the gaps weren't scored.", "properties": {"barrier for electrons": {"bar": "missed, with only four measured junctions against the six needed, which were 0.18 eV off on barriers that average 0.33", "least_change_taken_as_resolved": "0.35 eV"}, "barrier for holes": {"bar": "missed, with an error in a change of 0.25 eV, or 0.09 without one junction with scandium, where predicting no change has 0.17 and the bar is half of that", "least_change_taken_as_resolved": "0.35 eV"}}, "failed": {"barrier for holes, counting one junction with scandium, which was then left out of the family": "an error in a change of 0.25 eV, against a bar of 0.09 and 0.17 for predicting no change"}}, "limits": "The atoms are at rest and the interfaces abrupt. Each layer is taken as coherent and uniform, whether or not it could be grown so. This method's gaps are mostly too small, by up to about 0.3 eV in cubic III–V compounds, 0.5 in cubic II–VI ones and 0.9 in ZnO, so it can close a narrow gap that is really open. An alloy's small cell can split its top valence bands without any strain, which lifts its valence edge. The small cell also mixes the valleys, so the conduction edge can lie 0.3 eV above the cell's lowest level, and is then uncertain by about 0.1.", "definition": "A barrier is the step in energy that a carrier meets in passing from the first layer into the second, as the mean of the superlattice's two interfaces. For electrons it is the second layer's conduction edge less the first's, and for holes the first layer's valence edge less the second's.", "barriers_eV": {"HSE06": {"electrons": -0.375, "holes": -0.171}, "HSE06 with spin–orbit coupling": {"electrons": -0.375, "holes": -0.17}}, "alignment_as_calculated": "of type I, with both carriers in the second layer, though its smaller barrier is near enough to zero for the method's error to change the type", "first_layer": {"material": "Al0.25Ga0.75N", "cell": "one special quasirandom structure of 32 atoms", "unstrained_a_by_Vegards_law_A": 3.162, "mean_strain_in_plane_percent": 1.88, "strain_along_growth_axis_percent": -1.19, "mean_tensile_stress_in_plane_GPa": 7.2, "mean_bond_lengths_A": {"Al–N": 1.91, "Ga–N": 1.962}, "band_gap_eV": {"HSE06": 3.432, "HSE06 with spin–orbit coupling": 3.433}, "HSE06_valleys_above_conduction_edge_eV": {"Γ": [0.0], "U": [1.96, 1.83, 1.95], "M": [3.08, 2.55, 3.08], "K": [2.67]}, "r2SCAN_splitting_of_top_two_valence_bands_by_strain_and_the_cells_low_symmetry_eV": 0.186, "structure_before_relaxing": {"cell_A": [[10.428, 0.0, 0.0], [0.0, 6.456, 0.0], [0.0, -3.228, 5.416]], "symbols": ["Al", "N", "Ga", "N", "Ga", "N", "Al", "N", "Ga", "N", "Ga", "N", "Ga", "N", "Ga", "N", "Ga", "N", "Ga", "N", "Ga", "N", "Ga", "N", "Al", "N", "Ga", "N", "Al", "N", "Ga", "N"], "positions_A": [[1.304, 0.0, 1.805], [3.259, 0.0, 1.805], [3.91, 1.614, 0.903], [0.652, 1.614, 0.903], [1.304, -1.614, 4.513], [3.259, -1.614, 4.513], [3.91, 0.0, 3.611], [0.652, 0.0, 3.611], [1.304, 3.228, 1.805], [3.259, 3.228, 1.805], [3.91, 4.842, 0.903], [0.652, 4.842, 0.903], [1.304, 1.614, 4.513], [3.259, 1.614, 4.513], [3.91, 3.228, 3.611], [0.652, 3.228, 3.611], [6.518, 0.0, 1.805], [8.473, 0.0, 1.805], [9.124, 1.614, 0.903], [5.866, 1.614, 0.903], [6.518, -1.614, 4.513], [8.473, -1.614, 4.513], [9.124, 0.0, 3.611], [5.866, 0.0, 3.611], [6.518, 3.228, 1.805], [8.473, 3.228, 1.805], [9.124, 4.842, 0.903], [5.866, 4.842, 0.903], [6.518, 1.614, 4.513], [8.473, 1.614, 4.513], [9.124, 3.228, 3.611], [5.866, 3.228, 3.611]]}, "structure_after_relaxing": {"cell_A": [[10.428, 0.0, 0.0], [0.0, 6.456, 0.0], [0.0, -3.228, 5.412]], "symbols": ["Al", "N", "Ga", "N", "Ga", "N", "Al", "N", "Ga", "N", "Ga", "N", "Ga", "N", "Ga", "N", "Ga", "N", "Ga", "N", "Ga", "N", "Ga", "N", "Al", "N", "Ga", "N", "Al", "N", "Ga", "N"], "positions_A": [[1.308, -0.001, 1.803], [3.233, -0.003, 1.825], [3.91, 1.61, 0.911], [0.677, 1.578, 0.938], [1.311, -1.613, 4.502], [3.292, -1.582, 4.471], [3.907, 0.002, 3.605], [0.67, 0.002, 3.587], [1.301, 3.229, 1.798], [3.262, 3.23, 1.79], [3.919, 4.844, 0.909], [0.668, 4.878, 0.937], [1.313, 1.612, 4.505], [3.286, 1.58, 4.474], [3.93, 3.224, 3.614], [0.645, 3.225, 3.626], [6.507, 0.001, 1.804], [8.469, 0.001, 1.786], [9.125, 1.616, 0.909], [5.88, 1.65, 0.94], [6.505, -1.604, 4.502], [8.474, -1.609, 4.491], [9.126, 0.007, 3.612], [5.823, 0.038, 3.64], [6.512, 3.229, 1.802], [8.427, 3.227, 1.783], [9.114, 4.84, 0.903], [5.901, 4.807, 0.903], [6.498, 1.608, 4.506], [8.416, 1.608, 4.492], [9.102, 3.221, 3.611], [5.909, 3.193, 3.607]]}}, "second_layer": {"material": "In0.0625Ga0.9375N", "cell": "one special quasirandom structure of 32 atoms", "unstrained_a_by_Vegards_law_A": 3.204, "mean_strain_in_plane_percent": 0.37, "strain_along_growth_axis_percent": -0.26, "mean_tensile_stress_in_plane_GPa": 1.2, "mean_bond_lengths_A": {"Ga–N": 1.955, "In–N": 2.098}, "band_gap_eV": {"HSE06": 2.886, "HSE06 with spin–orbit coupling": 2.889}, "HSE06_valleys_above_conduction_edge_eV": {"Γ": [0.0], "U": [2.35, 2.3, 2.35], "M": [3.35, 3.16, 3.35], "K": [3.35]}, "r2SCAN_splitting_of_top_two_valence_bands_by_strain_and_the_cells_low_symmetry_eV": 0.055, "structure_before_relaxing": {"cell_A": [[10.428, 0.0, 0.0], [0.0, 6.456, 0.0], [0.0, -3.228, 5.537]], "symbols": ["In", "N", "Ga", "N", "Ga", "N", "Ga", "N", "Ga", "N", "Ga", "N", "Ga", "N", "Ga", "N", "Ga", "N", "Ga", "N", "Ga", "N", "Ga", "N", "Ga", "N", "Ga", "N", "Ga", "N", "Ga", "N"], "positions_A": [[1.304, 0.0, 1.846], [3.259, 0.0, 1.846], [3.91, 1.614, 0.923], [0.652, 1.614, 0.923], [1.304, -1.614, 4.614], [3.259, -1.614, 4.614], [3.91, 0.0, 3.691], [0.652, 0.0, 3.691], [1.304, 3.228, 1.846], [3.259, 3.228, 1.846], [3.91, 4.842, 0.923], [0.652, 4.842, 0.923], [1.304, 1.614, 4.614], [3.259, 1.614, 4.614], [3.91, 3.228, 3.691], [0.652, 3.228, 3.691], [6.518, 0.0, 1.846], [8.473, 0.0, 1.846], [9.124, 1.614, 0.923], [5.866, 1.614, 0.923], [6.518, -1.614, 4.614], [8.473, -1.614, 4.614], [9.124, 0.0, 3.691], [5.866, 0.0, 3.691], [6.518, 3.228, 1.846], [8.473, 3.228, 1.846], [9.124, 4.842, 0.923], [5.866, 4.842, 0.923], [6.518, 1.614, 4.614], [8.473, 1.614, 4.614], [9.124, 3.228, 3.691], [5.866, 3.228, 3.691]]}, "structure_after_relaxing": {"cell_A": [[10.428, 0.0, 0.0], [0.0, 6.456, 0.0], [0.0, -3.228, 5.535]], "symbols": ["In", "N", "Ga", "N", "Ga", "N", "Ga", "N", "Ga", "N", "Ga", "N", "Ga", "N", "Ga", "N", "Ga", "N", "Ga", "N", "Ga", "N", "Ga", "N", "Ga", "N", "Ga", "N", "Ga", "N", "Ga", "N"], "positions_A": [[1.311, -0.0, 1.838], [3.43, 0.0, 1.839], [3.946, 1.63, 0.915], [0.595, 1.712, 0.873], [1.289, -1.603, 4.616], [3.262, -1.61, 4.61], [3.945, -0.0, 3.708], [0.595, 0.0, 3.803], [1.29, 3.228, 1.835], [3.263, 3.228, 1.837], [3.946, 4.826, 0.915], [0.595, 4.744, 0.873], [1.289, 1.603, 4.616], [3.262, 1.61, 4.61], [3.895, 3.228, 3.693], [0.664, 3.228, 3.697], [6.512, 0.0, 1.843], [8.483, 0.0, 1.839], [9.084, 1.631, 0.915], [5.897, 1.622, 0.923], [6.514, -1.621, 4.607], [8.462, -1.624, 4.601], [9.085, -0.0, 3.708], [5.896, -0.0, 3.704], [6.514, 3.228, 1.853], [8.461, 3.228, 1.853], [9.084, 4.825, 0.915], [5.897, 4.834, 0.923], [6.514, 1.621, 4.607], [8.462, 1.624, 4.601], [9.122, 3.228, 3.692], [5.855, 3.228, 3.696]]}}, "superlattice_before_relaxing": {"cell_A": [[10.428, 0.0, 0.0], [0.0, 6.456, 0.0], [0.0, 0.0, 21.893]], "symbols": ["Al", "N", "Ga", "N", "Ga", "N", "Al", "N", "Ga", "N", "Ga", "N", "Ga", "N", "Ga", "N", "Ga", "N", "Ga", "N", "Ga", "N", "Ga", "N", "Al", "N", "Ga", "N", "Al", "N", "Ga", "N", "Al", "N", "Ga", "N", "Ga", "N", "Al", "N", "Ga", "N", "Ga", "N", "Ga", "N", "Ga", "N", "Ga", "N", "Ga", "N", "Ga", "N", "Ga", "N", "Al", "N", "Ga", "N", "Al", "N", "Ga", "N", "In", "N", "Ga", "N", "Ga", "N", "Ga", "N", "Ga", "N", "Ga", "N", "Ga", "N", "Ga", "N", "Ga", "N", "Ga", "N", "Ga", "N", "Ga", "N", "Ga", "N", "Ga", "N", "Ga", "N", "Ga", "N", "In", "N", "Ga", "N", "Ga", "N", "Ga", "N", "Ga", "N", "Ga", "N", "Ga", "N", "Ga", "N", "Ga", "N", "Ga", "N", "Ga", "N", "Ga", "N", "Ga", "N", "Ga", "N", "Ga", "N", "Ga", "N"], "positions_A": [[1.308, 6.455, 1.803], [3.233, 6.453, 1.825], [3.91, 1.61, 0.911], [0.677, 1.578, 0.938], [1.311, 4.843, 4.502], [3.292, 4.874, 4.471], [3.907, 0.002, 3.605], [0.67, 0.002, 3.587], [1.301, 3.229, 1.798], [3.262, 3.23, 1.79], [3.919, 4.844, 0.909], [0.668, 4.878, 0.937], [1.313, 1.612, 4.505], [3.286, 1.58, 4.474], [3.93, 3.224, 3.614], [0.645, 3.225, 3.626], [6.507, 0.001, 1.804], [8.469, 0.001, 1.786], [9.125, 1.616, 0.909], [5.88, 1.65, 0.94], [6.505, 4.852, 4.502], [8.474, 4.847, 4.491], [9.126, 0.007, 3.612], [5.823, 0.038, 3.64], [6.512, 3.229, 1.802], [8.427, 3.227, 1.783], [9.114, 4.84, 0.903], [5.901, 4.807, 0.903], [6.498, 1.608, 4.506], [8.416, 1.608, 4.492], [9.102, 3.221, 3.611], [5.909, 3.193, 3.607], [1.308, 3.227, 7.214], [3.233, 3.225, 7.237], [3.91, 4.838, 6.323], [0.677, 4.806, 6.35], [1.311, 1.615, 9.914], [3.292, 1.646, 9.882], [3.907, 3.23, 9.017], [0.67, 3.23, 8.998], [1.301, 0.001, 7.209], [3.262, 0.002, 7.201], [3.919, 1.616, 6.321], [0.668, 1.65, 6.348], [1.313, 4.84, 9.916], [3.286, 4.808, 9.885], [3.93, 6.452, 9.025], [0.645, 6.453, 9.038], [6.507, 3.229, 7.215], [8.469, 3.229, 7.198], [9.125, 4.844, 6.321], [5.88, 4.878, 6.352], [6.505, 1.624, 9.913], [8.474, 1.619, 9.902], [9.126, 3.235, 9.024], [5.823, 3.266, 9.052], [6.512, 0.001, 7.213], [8.427, 6.455, 7.194], [9.114, 1.612, 6.314], [5.901, 1.579, 6.314], [6.498, 4.836, 9.917], [8.416, 4.836, 9.904], [9.102, 6.449, 9.023], [5.909, 6.421, 9.018], [1.311, 6.456, 12.662], [3.43, 0.0, 12.662], [3.946, 1.63, 11.739], [0.595, 1.712, 11.697], [1.289, 4.853, 15.439], [3.262, 4.846, 15.433], [3.945, -0.0, 14.531], [0.595, -0.0, 14.626], [1.29, 3.228, 12.658], [3.263, 3.228, 12.66], [3.946, 4.826, 11.739], [0.595, 4.744, 11.697], [1.289, 1.603, 15.439], [3.262, 1.61, 15.433], [3.895, 3.228, 14.516], [0.664, 3.228, 14.52], [6.512, 0.0, 12.666], [8.483, -0.0, 12.662], [9.084, 1.631, 11.738], [5.897, 1.622, 11.746], [6.514, 4.835, 15.43], [8.462, 4.832, 15.424], [9.085, -0.0, 14.531], [5.896, 6.456, 14.527], [6.514, 3.228, 12.676], [8.461, 3.228, 12.677], [9.084, 4.825, 11.738], [5.897, 4.834, 11.746], [6.514, 1.621, 15.43], [8.462, 1.624, 15.424], [9.122, 3.228, 14.516], [5.855, 3.228, 14.519], [1.311, 3.228, 18.197], [3.43, 3.228, 18.197], [3.946, 4.858, 17.274], [0.595, 4.94, 17.232], [1.289, 1.625, 20.974], [3.262, 1.618, 20.968], [3.945, 3.228, 20.066], [0.595, 3.228, 20.161], [1.29, -0.0, 18.193], [3.263, -0.0, 18.195], [3.946, 1.598, 17.274], [0.595, 1.516, 17.232], [1.289, 4.831, 20.974], [3.262, 4.838, 20.968], [3.895, -0.0, 20.051], [0.664, 0.0, 20.055], [6.512, 3.228, 18.201], [8.483, 3.228, 18.197], [9.084, 4.859, 17.273], [5.897, 4.85, 17.281], [6.514, 1.607, 20.965], [8.462, 1.604, 20.959], [9.085, 3.228, 20.066], [5.896, 3.228, 20.062], [6.514, -0.0, 18.211], [8.461, -0.0, 18.212], [9.084, 1.597, 17.273], [5.897, 1.606, 17.281], [6.514, 4.849, 20.965], [8.462, 4.852, 20.959], [9.122, -0.0, 20.051], [5.855, 6.456, 20.054]]}, "superlattice_after_relaxing": {"cell_A": [[10.428, 0.0, 0.0], [0.0, 6.456, 0.0], [0.0, 0.0, 21.893]], "symbols": ["Al", "N", "Ga", "N", "Ga", "N", "Al", "N", "Ga", "N", "Ga", "N", "Ga", "N", "Ga", "N", "Ga", "N", "Ga", "N", "Ga", "N", "Ga", "N", "Al", "N", "Ga", "N", "Al", "N", "Ga", "N", "Al", "N", "Ga", "N", "Ga", "N", "Al", "N", "Ga", "N", "Ga", "N", "Ga", "N", "Ga", "N", "Ga", "N", "Ga", "N", "Ga", "N", "Ga", "N", "Al", "N", "Ga", "N", "Al", "N", "Ga", "N", "In", "N", "Ga", "N", "Ga", "N", "Ga", "N", "Ga", "N", "Ga", "N", "Ga", "N", "Ga", "N", "Ga", "N", "Ga", "N", "Ga", "N", "Ga", "N", "Ga", "N", "Ga", "N", "Ga", "N", "Ga", "N", "In", "N", "Ga", "N", "Ga", "N", "Ga", "N", "Ga", "N", "Ga", "N", "Ga", "N", "Ga", "N", "Ga", "N", "Ga", "N", "Ga", "N", "Ga", "N", "Ga", "N", "Ga", "N", "Ga", "N", "Ga", "N"], "positions_A": [[1.305, 6.457, 1.824], [3.228, 6.457, 1.829], [3.905, 1.606, 0.9], [0.667, 1.562, 0.958], [1.305, 4.844, 4.497], [3.287, 4.874, 4.467], [3.903, 0.004, 3.605], [0.661, 0.003, 3.595], [1.293, 3.228, 1.793], [3.255, 3.228, 1.776], [3.905, 4.851, 0.904], [0.667, 4.895, 0.96], [1.307, 1.612, 4.501], [3.28, 1.581, 4.472], [3.924, 3.224, 3.604], [0.638, 3.225, 3.622], [6.498, 0.007, 1.804], [8.458, 0.002, 1.779], [9.119, 1.611, 0.893], [5.876, 1.651, 0.921], [6.498, 4.85, 4.498], [8.467, 4.847, 4.485], [9.117, 0.008, 3.607], [5.817, 0.041, 3.641], [6.507, 3.225, 1.797], [8.422, 3.228, 1.765], [9.119, 4.846, 0.897], [5.878, 4.809, 0.933], [6.491, 1.608, 4.506], [8.408, 1.609, 4.489], [9.094, 3.22, 3.601], [5.904, 3.19, 3.601], [1.304, 3.226, 7.185], [3.229, 3.225, 7.236], [3.905, 4.84, 6.322], [0.67, 4.809, 6.339], [1.303, 1.643, 9.883], [3.288, 1.652, 9.902], [3.901, 3.23, 9.019], [0.659, 3.229, 8.942], [1.293, 0.001, 7.206], [3.256, 0.001, 7.208], [3.915, 1.615, 6.32], [0.661, 1.646, 6.338], [1.304, 4.811, 9.884], [3.281, 4.802, 9.904], [3.92, 6.452, 9.038], [0.644, 6.453, 9.042], [6.499, 3.228, 7.216], [8.459, 3.228, 7.198], [9.118, 4.844, 6.319], [5.875, 4.878, 6.349], [6.501, 1.62, 9.912], [8.461, 1.621, 9.914], [9.12, 3.233, 9.024], [5.815, 3.264, 9.055], [6.505, 0.001, 7.214], [8.422, 6.455, 7.201], [9.107, 1.612, 6.313], [5.895, 1.578, 6.314], [6.496, 4.835, 9.912], [8.403, 4.832, 9.912], [9.097, 6.449, 9.035], [5.899, 6.419, 9.017], [1.307, 6.451, 12.638], [3.431, -0.004, 12.659], [3.949, 1.633, 11.751], [0.605, 1.726, 11.679], [1.297, 4.851, 15.445], [3.269, 4.847, 15.434], [3.948, -0.001, 14.53], [0.61, -0.0, 14.619], [1.297, 3.229, 12.662], [3.271, 3.231, 12.672], [3.961, 4.821, 11.745], [0.594, 4.726, 11.674], [1.297, 1.605, 15.444], [3.269, 1.609, 15.432], [3.902, 3.229, 14.523], [0.67, 3.228, 14.524], [6.52, -0.006, 12.666], [8.496, -0.001, 12.67], [9.091, 1.635, 11.754], [5.901, 1.621, 11.765], [6.521, 4.836, 15.432], [8.47, 4.833, 15.428], [9.097, -0.001, 14.536], [5.901, 6.453, 14.526], [6.519, 3.233, 12.678], [8.466, 3.228, 12.692], [9.079, 4.819, 11.744], [5.919, 4.834, 11.717], [6.52, 1.62, 15.427], [8.469, 1.623, 15.427], [9.128, 3.229, 14.524], [5.862, 3.231, 14.521], [1.307, 3.228, 18.246], [3.429, 3.228, 18.197], [3.949, 4.855, 17.272], [0.606, 4.931, 17.243], [1.298, 1.594, 21.01], [3.267, 1.613, 20.946], [3.952, 3.229, 20.064], [0.604, 3.229, 20.237], [1.298, 0.0, 18.193], [3.271, 0.0, 18.185], [3.949, 1.602, 17.271], [0.606, 1.525, 17.242], [1.299, 4.863, 21.011], [3.268, 4.844, 20.949], [3.904, 0.0, 20.035], [0.666, 0.0, 20.051], [6.521, 3.229, 18.2], [8.496, 3.228, 18.2], [9.094, 4.858, 17.274], [5.902, 4.849, 17.282], [6.517, 1.609, 20.966], [8.473, 1.601, 20.948], [9.09, 3.23, 20.071], [5.906, 3.23, 20.059], [6.52, 0.0, 18.207], [8.466, 0.0, 18.202], [9.093, 1.599, 17.273], [5.903, 1.608, 17.28], [6.516, 4.849, 20.972], [8.473, 4.857, 20.95], [9.125, 0.0, 20.037], [5.866, 6.456, 20.054]]}, "run_times": ["r²SCAN+rVV10 relaxation of a strained layer in VASP, 2 runs (32 atoms): 1,103 to 1,228 s each on 16 vCPUs (AMD EPYC).", "r²SCAN and HSE06 levels of a strained layer in VASP, 2 runs (32 atoms): 3,572 to 3,682 s each on 16 vCPUs (AMD EPYC).", "r²SCAN levels of a strained layer, without and with spin–orbit coupling, in VASP, 2 runs (32 atoms): 758 to 1,280 s each on 16 vCPUs (AMD EPYC, Intel Xeon).", "r²SCAN relaxation of the superlattice in VASP (128 atoms): 2,499 s on 60 vCPUs (AMD EPYC)."]}